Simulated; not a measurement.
{"material": "amorphous SiO₂/largely crystalline HfO₂ with an oxide layer of 50% In and 50% Sr", "family": "dipole layers between amorphous silica and largely crystalline hafnia", "design": {"dopant": "Sr", "codopant": "In", "share": 50}, "added_cations_1e14_per_cm2": {"In": 3.63, "Sr": 3.63}, "method": "Learned potentials made this structure. NEP89 quenched the two films, and PET-MAD relaxed them, and then, with every mass set to 25 u, melted the middle of the stack at 5000 K, held it at 3200 K for 4.5 ps, cooled it to 1400 K in 9 ps and then to 100 K, and relaxed it. r²SCAN at 500 eV (PAW, Γ point, dipole correction) then relaxed it for up to 12 steps, towards 0.12 eV/Å. Atoms tagged 0 stayed where the potentials put them, and those tagged 2 moved as one body. The undoped stacks' and crystalline oxides' values were calculated beforehand in the DFT code, with the same PAW files. A threshold shift is the vacuum step of a blank, which is the same stack with a layer of HfO₂, less this stack's.", "check_against_measurements": "This method missed its check: for six elements, differences between mean shifts were 0.32 V off, where 0.25 was allowed and predicting no change gives 0.44. That supports a large change's direction, and not its size. The other quantities are unchecked. No measured shift was compared for In. Measured with Sr alone, in other stacks: the most negative of five caps of unknown dose (Kirsch et al., Applied Physics Letters, 2008), whose shifts were 0.25 to 0.6 V in size (Sivasubramani et al., VLSI Symposium 2007).", "limits": "There is no silicon channel, gate metal or fixed charge, and the layer was put at the interface by hand. The potentials have no explicit long-range electrostatics. PET-MAD's energies favour large dipoles more than r²SCAN's do, so it probably exaggerates differences between layers. The slab's free faces can set its gap. The melt's height is fixed by an assumed volume for each oxide, which the added thickness mostly repeats.", "note": "This is one small glass. Its step scatters from glass to glass by 0.6 to 1.2 V, depending on the layer, so only the mean of many is a prediction. A state's shares are as the DFT code divides it among the atoms, and another division would give other shares.", "zero_of_the_shifts": "The blank only adds HfO₂ to HfO₂, which should shift nothing, yet its vacuum step lies 0.26 ± 0.05 V from that of the stack with no layer, for an unknown cause. So the zero of these shifts is unsure by about that much, and those from the blank were mostly more negative than the measured ones.", "threshold_shift_of_all_cells_V": {"mean": -0.814, "standard_error": 0.07, "cells": 127, "mean_from_the_stack_with_no_layer": -0.549}, "r2SCAN": {"vacuum_step_hafnia_less_silica_eV": -0.607, "slab_gap_eV": 2.851, "highest_filled_state_shares": {"Si": 0.01, "O": 0.94, "Hf": 0.03, "In": 0.01, "Sr": 0.01}, "lowest_empty_state_shares": {"Si": 0.04, "O": 0.56, "Hf": 0.07, "In": 0.3, "Sr": 0.03}, "threshold_shift_V": -1.535, "largest_force_left_eV_per_angstrom": 0.035, "dopants": {"In": {"effective_coordination_number": 4.64, "oxygen_bond_angstrom": 2.12, "share_of_its_oxygens_on_Si": 0.44, "share_of_its_oxygens_on_Hf": 0.61}, "Sr": {"effective_coordination_number": 4.74, "oxygen_bond_angstrom": 2.535, "share_of_its_oxygens_on_Si": 0.57, "share_of_its_oxygens_on_Hf": 0.43}}, "Si_O_Si_bridges": 42, "oxygens_on_one_Si": 12, "O_O_bonds": 0}, "structure_from_the_learned_potentials": {"cell_angstrom": [10.5, 10.5, 29.0], "elements": "Si Si O O O Si O Si Si O O Si O O Si O O O O O O Si O O Si Si Si Si O O O Si O O O O Si O Si O O O O O Si O O O Si O O Si O Si O O Si O O O Si O Si O O O O O Si O Si O Hf O Hf O O O O O O O O O Hf Hf Hf Hf O O O O O O O Hf Hf Hf O O O O O Hf Hf O O O O Hf O Hf O O O Hf O Hf Hf O Hf O O Hf O O O O Hf Hf Hf O Hf O O O O O Hf O Hf O O O In O O O O Sr Sr O In In Sr O In O O Sr O O", "tags": "110100111011100001001011010000100110001000000011011111000101111100111011111111111121212121222112112221222221222212122122121212212121112121111222111111111111111111", "positions_angstrom": [[10.028, 2.607, 12.093], [5.592, 7.476, 9.446], [6.332, 1.3, 5.156], [0.008, 0.866, 15.462], [5.314, 8.679, 8.364], [4.929, 1.329, 6.01], [6.191, 3.048, 10.642], [7.694, 3.57, 10.469], [0.457, 10.092, 12.232], [9.841, 3.925, 6.883], [7.94, 4.897, 11.386], [6.923, 8.886, 14.946], [0.638, 3.671, 11.456], [1.359, 10.039, 5.403], [8.41, 9.022, 7.35], [3.289, 8.158, 5.583], [5.456, 6.79, 6.38], [0.184, 1.14, 12.023], [3.045, 9.826, 7.596], [9.927, 9.384, 6.921], [4.379, 6.475, 9.954], [8.284, 3.799, 7.345], [3.817, 3.976, 13.018], [10.472, 9.327, 10.87], [10.483, 0.13, 6.048], [6.803, 8.485, 12.112], [7.74, 1.018, 5.931], [6.879, 6.454, 7.074], [4.402, 2.863, 6.09], [0.426, 1.409, 6.918], [2.82, 2.645, 10.295], [3.821, 6.833, 6.362], [3.861, 0.31, 5.32], [5.305, 2.755, 14.826], [9.767, 2.952, 13.627], [8.003, 7.577, 6.745], [0.567, 2.962, 7.31], [3.082, 6.84, 7.841], [1.548, 3.543, 10.086], [7.867, 2.301, 6.917], [8.279, 9.181, 8.942], [9.19, 0.723, 5.177], [6.716, 6.516, 8.693], [3.444, 5.372, 5.736], [4.472, 10.071, 8.369], [1.948, 3.514, 6.735], [8.082, 10.106, 14.923], [4.349, 0.026, 9.895], [2.856, 9.693, 5.966], [8.744, 2.504, 11.112], [4.297, 1.162, 12.835], [3.311, 5.727, 8.999], [3.052, 10.028, 14.973], [4.065, 2.635, 13.829], [8.104, 3.951, 8.937], [0.556, 2.949, 8.928], [3.469, 4.04, 6.685], [8.006, 9.415, 11.553], [7.447, 10.14, 6.712], [7.294, 7.364, 15.152], [9.759, 9.962, 15.078], [10.283, 9.477, 13.592], [8.678, 6.269, 11.852], [9.014, 7.185, 10.523], [3.98, 4.497, 8.19], [5.157, 0.792, 7.544], [2.037, 5.142, 9.837], [5.854, 8.217, 10.854], [2.975, 0.374, 13.565], [7.414, 4.981, 6.649], [8.989, 8.802, 10.389], [7.336, 7.002, 12.527], [7.641, 6.517, 19.716], [9.88, 8.842, 16.224], [7.603, 1.236, 19.666], [0.865, 4.973, 14.972], [9.377, 0.086, 19.838], [7.434, 2.6, 18.189], [2.332, 0.1, 20.125], [2.054, 2.949, 16.455], [5.847, 7.935, 19.982], [9.265, 2.637, 20.172], [2.358, 9.592, 23.835], [4.048, 8.088, 17.938], [2.356, 2.908, 22.31], [0.247, 3.242, 15.416], [5.855, 8.157, 22.315], [9.465, 9.128, 18.384], [4.106, 6.754, 21.829], [5.866, 2.603, 20.236], [9.357, 9.588, 23.84], [7.605, 9.276, 22.022], [2.355, 1.532, 23.782], [9.354, 7.902, 20.119], [4.296, 2.699, 18.22], [4.108, 0.243, 23.407], [2.32, 9.187, 18.732], [9.286, 3.901, 18.419], [2.356, 6.783, 23.785], [0.606, 9.276, 22.019], [0.609, 6.755, 21.828], [7.507, 5.138, 18.188], [0.606, 4.026, 22.017], [5.856, 2.909, 22.31], [7.607, 0.242, 23.408], [2.354, 4.341, 23.836], [7.604, 6.756, 21.829], [5.841, 5.395, 20.147], [4.105, 1.505, 21.826], [7.606, 5.492, 23.408], [0.608, 1.504, 21.824], [9.356, 2.908, 22.309], [9.331, 5.36, 19.956], [5.857, 4.337, 23.839], [7.718, 10.407, 17.959], [4.106, 5.492, 23.41], [7.607, 1.504, 21.825], [6.095, 9.129, 18.269], [0.607, 5.492, 23.407], [9.356, 6.779, 23.782], [0.548, 1.329, 19.683], [4.106, 4.026, 22.022], [2.513, 7.874, 20.22], [9.356, 8.158, 22.314], [0.767, 10.385, 18.064], [4.109, 9.278, 22.018], [9.356, 1.528, 23.778], [0.716, 7.87, 18.326], [2.357, 8.159, 22.312], [4.011, 1.342, 19.651], [0.607, 0.243, 23.406], [5.746, 0.133, 19.563], [4.147, 6.529, 19.649], [0.108, 2.382, 18.058], [5.856, 9.586, 23.844], [4.343, 5.265, 18.045], [9.357, 4.339, 23.837], [2.279, 2.622, 20.021], [5.841, 3.988, 18.7], [5.816, 9.32, 16.108], [0.612, 6.38, 19.698], [5.857, 1.526, 23.777], [7.607, 4.026, 22.02], [5.853, 6.778, 23.785], [2.016, 0.913, 16.505], [0.489, 5.049, 18.09], [2.424, 5.424, 19.815], [2.556, 1.863, 14.204], [9.07, 3.81, 16.284], [7.357, 1.86, 15.891], [1.829, 5.607, 12.977], [6.157, 9.098, 13.468], [3.982, 8.242, 15.756], [4.601, 1.835, 10.692], [9.508, 6.406, 15.538], [2.091, 10.05, 12.496], [2.462, 3.985, 18.227], [9.846, 6.193, 12.906], [7.723, 7.895, 18.158], [5.646, 5.5, 13.889], [3.494, 0.154, 17.825], [3.784, 6.823, 14.417]]}, "structure_after_r2SCAN": {"cell_angstrom": [10.5, 10.5, 29.0], "elements": "Si Si O O O Si O Si Si O O Si O O Si O O O O O O Si O O Si Si Si Si O O O Si O O O O Si O Si O O O O O Si O O O Si O O Si O Si O O Si O O O Si O Si O O O O O Si O Si O Hf O Hf O O O O O O O O O Hf Hf Hf Hf O O O O O O O Hf Hf Hf O O O O O Hf Hf O O O O Hf O Hf O O O Hf O Hf Hf O Hf O O Hf O O O O Hf Hf Hf O Hf O O O O O Hf O Hf O O O In O O O O Sr Sr O In In Sr O In O O Sr O O", "tags": "110100111011100001001011010000100110001000000011011111000101111100111011111111111121212121222112112221222221222212122122121212212121112121111222111111111111111111", "positions_angstrom": [[10.005, 2.593, 12.032], [5.592, 7.473, 9.431], [6.332, 1.3, 5.156], [0.08, 0.921, 15.17], [5.314, 8.679, 8.364], [4.929, 1.329, 6.01], [6.205, 3.148, 10.664], [7.733, 3.571, 10.462], [0.571, 10.134, 12.037], [9.841, 3.925, 6.883], [8.113, 4.86, 11.374], [6.986, 8.963, 14.762], [0.6, 3.698, 11.434], [1.359, 10.039, 5.403], [8.41, 9.022, 7.35], [3.289, 8.158, 5.583], [5.456, 6.79, 6.38], [0.262, 1.181, 11.912], [3.045, 9.826, 7.596], [9.927, 9.384, 6.921], [4.386, 6.474, 9.95], [8.284, 3.799, 7.345], [3.891, 3.995, 12.787], [10.558, 9.372, 10.688], [10.483, 0.13, 6.048], [6.866, 8.471, 12.018], [7.74, 1.018, 5.931], [6.879, 6.454, 7.074], [4.402, 2.863, 6.09], [0.426, 1.409, 6.918], [2.793, 2.636, 10.281], [3.821, 6.833, 6.362], [3.861, 0.31, 5.32], [5.354, 2.858, 14.64], [9.631, 2.904, 13.546], [8.003, 7.577, 6.745], [0.567, 2.962, 7.31], [3.082, 6.84, 7.841], [1.53, 3.55, 10.088], [7.867, 2.301, 6.917], [8.279, 9.181, 8.942], [9.19, 0.723, 5.177], [6.716, 6.516, 8.693], [3.444, 5.372, 5.736], [4.472, 10.071, 8.369], [1.948, 3.514, 6.735], [8.142, 10.18, 14.64], [4.347, 0.068, 9.875], [2.856, 9.693, 5.966], [8.736, 2.43, 11.034], [4.436, 1.196, 12.666], [3.312, 5.73, 9.003], [3.134, 10.018, 14.701], [4.136, 2.675, 13.625], [8.104, 3.951, 8.937], [0.556, 2.949, 8.928], [3.469, 4.04, 6.685], [8.114, 9.371, 11.519], [7.447, 10.14, 6.712], [7.374, 7.452, 14.982], [9.815, 10.03, 14.811], [10.418, 9.478, 13.383], [8.772, 6.285, 11.773], [9.113, 7.174, 10.425], [3.98, 4.497, 8.19], [5.157, 0.792, 7.544], [2.035, 5.145, 9.827], [5.88, 8.259, 10.792], [3.099, 0.392, 13.318], [7.414, 4.981, 6.649], [9.071, 8.792, 10.328], [7.38, 6.973, 12.385], [7.576, 6.687, 19.376], [9.888, 8.937, 15.976], [7.566, 1.404, 19.329], [0.884, 4.926, 14.78], [9.354, 0.258, 19.494], [7.377, 2.771, 17.855], [2.29, 0.261, 19.788], [2.061, 2.988, 16.202], [5.79, 8.092, 19.671], [9.238, 2.799, 19.81], [2.302, 9.738, 23.481], [4.02, 8.206, 17.64], [2.3, 3.054, 21.956], [0.165, 3.262, 15.329], [5.799, 8.303, 21.961], [9.415, 9.284, 18.077], [4.05, 6.9, 21.475], [5.824, 2.771, 19.886], [9.302, 9.734, 23.486], [7.55, 9.422, 21.668], [2.299, 1.678, 23.428], [9.309, 8.055, 19.781], [4.262, 2.851, 17.893], [4.052, 0.389, 23.053], [2.288, 9.34, 18.419], [9.181, 4.089, 18.096], [2.3, 6.928, 23.431], [0.55, 9.421, 21.665], [0.553, 6.9, 21.474], [7.441, 5.331, 17.84], [0.55, 4.171, 21.663], [5.8, 3.055, 21.956], [7.551, 0.387, 23.054], [2.298, 4.486, 23.482], [7.549, 6.902, 21.475], [5.778, 5.549, 19.791], [4.049, 1.65, 21.472], [7.551, 5.638, 23.054], [0.553, 1.65, 21.47], [9.301, 3.054, 21.955], [9.264, 5.53, 19.622], [5.802, 4.483, 23.485], [7.671, 10.584, 17.638], [4.05, 5.638, 23.056], [7.552, 1.65, 21.471], [6.031, 9.313, 17.994], [0.551, 5.637, 23.053], [9.301, 6.925, 23.428], [0.501, 1.517, 19.291], [4.051, 4.172, 21.668], [2.464, 8.016, 19.88], [9.301, 8.304, 21.96], [0.772, 10.563, 17.727], [4.054, 9.424, 21.664], [9.3, 1.674, 23.424], [0.681, 8.028, 18.019], [2.302, 8.304, 21.958], [3.983, 1.492, 19.316], [0.551, 0.389, 23.052], [5.725, 0.306, 19.29], [4.093, 6.679, 19.308], [-0.058, 2.535, 17.598], [5.8, 9.732, 23.49], [4.296, 5.433, 17.67], [9.301, 4.484, 23.483], [2.201, 2.778, 19.626], [5.792, 4.148, 18.349], [5.835, 9.418, 15.86], [0.561, 6.528, 19.365], [5.802, 1.672, 23.423], [7.551, 4.172, 21.666], [5.798, 6.923, 23.431], [2.127, 0.97, 16.155], [0.428, 5.193, 17.749], [2.376, 5.572, 19.463], [2.657, 1.864, 13.985], [8.954, 4.029, 15.986], [7.418, 1.953, 15.576], [1.935, 5.64, 12.869], [6.17, 9.12, 13.316], [4.059, 8.244, 15.482], [4.634, 1.923, 10.561], [9.61, 6.477, 15.354], [2.209, 10.105, 12.228], [2.452, 4.16, 17.862], [9.942, 6.306, 12.822], [7.663, 8.088, 17.858], [5.748, 5.454, 13.803], [3.568, 0.258, 17.539], [3.852, 6.796, 14.183]]}, "run_times": ["melt and quench of 2 cells with the learned potential PET-MAD, 64 runs (162 atoms): 3,182 to 5,678 s each on 4 vCPUs (AMD EPYC, Intel Xeon).", "r²SCAN relaxation, 128 runs (162 atoms): 132 to 921 s each on 16 vCPUs (AMD EPYC, Intel Xeon).", "HSE06 single point, 4 runs (162 atoms): 503 to 770 s each on 16 vCPUs (AMD EPYC)."]}